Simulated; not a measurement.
{"formula": "Ge4SeS3", "space_group": "P-1", "property": "a dopant's or impurity's charge states, levels and formation energy", "of": {"defect": "Bi on Se's site"}, "series": ["Guests on Se's site in Ge4SeS3 (P-1)", "Bi on Se's site in different crystals"], "results": {"r²SCAN+rVV10": {"method": {"name": "r²SCAN+rVV10 supercell at one k-point, searched from several starting structures in PBEsol, corrected for its size, and set against HSE06's band edges, with the energies of the states that are stable or nearly so from a larger supercell of 144 atoms at four k-points", "program": "VASP 6.6.1 for the supercells and the alignment of the band edges, and our DFT code for the host's permittivities, gap in HSE06 and competing phases, with our own scripts for the search, the relaxations and the size correction", "known_error": "As it's run here, 23 levels of single acceptors were 0.20 eV from measured ones on average, or 48% of their mean depth, and mostly too deep. It gave no value for 1 more, which may be the harder ones. The tests of the method as it's run here weren't blind: the calculation, and our rules for which values count, were refined after results on those cases had been seen, though nothing was fitted to them. With earlier builds and no larger supercell, a blind test missed our pass mark on 15 acceptors, whose depths were 0.20 eV from measured ones on average (75% of the mean depth), and mostly too large. Formation energies were checked only for 8 interstitial 3d metals in Si, and were 0.43 eV (16%) from measured ones on average, and mostly too low.", "formation_energies": "They are VASP's, all lowered by 0.01 eV, which is our DFT code's difference from it on single points at a charge of −1, each with its own elements. That is because VASP's PAW files here are lighter."}, "values": {"host_band_gap_in_HSE06_eV": 1.62, "stable_charges": [0, -1], "further_charges_may_be_stable": true, "transition_levels": [{"charges": "0/-1", "above_valence_band_eV": 0.56, "below_conduction_band_eV": 1.06}], "formation_energy_with_fermi_level_at_valence_band_top_eV": {"0": 2.01, "-1": 2.57}, "formation_energy_with_fermi_level_in_mid_gap_eV": 1.76, "growth_for_these_energies": {"favours_the_defect": "most", "chemical_potentials_from_elements_at_0_K_eV": {"Bi": -0.37, "Se": -0.48}, "in_equilibrium_with": ["the phases into which the crystal would decompose, in its place", "elemental Ge", "solid GeSe from Alexandria", "solid Bi₂Se₃ from the Materials Project"]}, "unpaired_electrons": {"0": 1, "-1": 0}, "capture_of_a_carrier": {"check_of_the_relaxation_energy": {"method": "r²SCAN+rVV10 in VASP, on its own structures, corrected for each cell's size", "in_the_first_supercell_at_one_k_point_eV": 0.24, "in_144_atoms_with_four_k_points_eV": 0.2}, "charge_before": 0, "captures": "electron", "zero_phonon_line_eV": 1.06, "relaxation_energy_eV": 0.24, "mean_phonon_energy_meV": 17, "huang_rhys_factor": 14.3, "classical_barrier_to_nonradiative_capture_eV": 0.68, "emission_peak_if_radiative_eV": 0.82, "emission_width_at_300_K_eV": 0.27}}, "bader_charges": {"method": "Bader's partition of r²SCAN+rVV10's density in our DFT code, on VASP's structures and spins, in units of e. They are usually much smaller than formal charges.", "by_the_cell's_charge": {"+1": {"guest": 0.2, "atom_that_it_replaces": -0.68, "nearest_neighbours": [{"element": "Ge", "count": 5, "mean_charge": 0.69, "in_the_perfect_crystal": 0.8}, {"element": "S", "count": 1, "mean_charge": -0.84, "in_the_perfect_crystal": -0.86}]}, "0": {"guest": 0.03, "atom_that_it_replaces": -0.68, "nearest_neighbours": [{"element": "Ge", "count": 5, "mean_charge": 0.66, "in_the_perfect_crystal": 0.8}]}, "−1": {"guest": -0.1, "atom_that_it_replaces": -0.68, "nearest_neighbours": [{"element": "Ge", "count": 6, "mean_charge": 0.64, "in_the_perfect_crystal": 0.8}]}}}, "second_code": {"method": "Our DFT code repeated the stable states in r²SCAN+rVV10 as single points on VASP's structures and spins, with its own PAW files and its own energies of the elements. It then searched each for a lower electronic state, with the spin free and the atoms held. The structures, the band edges, any change in a larger supercell and any hydrogen-like estimate are taken from the first calculation, so those aren't checked.", "levels_above_valence_band": {"(0/−1)": {"VASP_eV": 0.56, "dft_eV": 0.56, "difference_as_percent_of_the_gap": 0.2}}, "formation_energy_from_the_elements_in_mid_gap": {"VASP_eV": 1.89, "dft_eV": 1.87, "difference_as_percent": -0.6}, "search_by_charge": {"+1": "It found no state more than 0.05 eV lower.", "0": "It found no state more than 0.05 eV lower.", "−1": "It found no state more than 0.05 eV lower."}}, "g0w0": {"method": "Our DFT code ran G₀W₀ from r²SCAN, without spin–orbit coupling, on the host's own cell, with a k-mesh of 3×3×2, and on the defect's closed shells, with the supercell's 64 sites and one k-point. A closed shell's quasiparticle gives the level with the atoms held, and our own code corrects that for the cell's size, taking its charge as a point. VASP's energy of the relaxation that follows is added where an electron leaves, and subtracted where one arrives. A level that takes several electrons at once is the mean of its steps. These levels weren't converged in the cell's size or checked against measurements, and a d or f level can depend strongly on the functional from which G₀W₀ starts.", "host's_gap_eV": 1.77, "levels": {"(0/−1)": {"r²SCAN+rVV10's_level_as_percent_of_HSE06's_gap": 34, "G₀W₀'s_level_above_its_valence_band_eV": 0.63, "as_percent_of_its_gap": 36, "steps": [{"from_charge": -1, "to_charge": 0, "G₀W₀'s_level_with_the_atoms_held_eV": 0.46, "r²SCAN+rVV10's_relaxation_energy_eV": 0.21, "change_in_a_larger_supercell_eV": -0.04}]}}}}, "HSE06": {"method": {"name": "HSE06 supercell at one k-point, with the atoms relaxed from where r²SCAN+rVV10 left them after a search in PBEsol, and corrected for its size, with r²SCAN+rVV10's changes of energy in a larger supercell of 144 atoms at four k-points", "program": "Our DFT code, after the semilocal runs in VASP 6.6.1, with our own scripts for the search, the relaxations and the size correction", "known_error": "As it's run here, 22 levels of single acceptors were 0.12 eV from measured ones on average, or 29% of their mean depth. It gave no value for 2 more, which may be the harder ones. The tests of the method as it's run here weren't blind: the calculation, and our rules for which values count, were refined after results on those cases had been seen, though nothing was fitted to them."}, "values": {"host_band_gap_eV": 1.64, "stable_charges": [1, 0, -1], "transition_levels": [{"charges": "+1/0", "above_valence_band_eV": 0.34, "below_conduction_band_eV": 1.3}, {"charges": "0/-1", "above_valence_band_eV": 0.55, "below_conduction_band_eV": 1.09}], "capture_of_a_carrier": {"check_of_the_relaxation_energy": {"method": "r²SCAN+rVV10 in VASP, on its own structures, corrected for each cell's size", "in_the_first_supercell_at_one_k_point_eV": 0.24, "in_144_atoms_with_four_k_points_eV": 0.2}, "charge_before": 0, "captures": "electron", "zero_phonon_line_eV": 1.09, "relaxation_energy_eV": 0.27, "mean_phonon_energy_meV": 18, "huang_rhys_factor": 14.8, "classical_barrier_to_nonradiative_capture_eV": 0.62, "emission_peak_if_radiative_eV": 0.82, "emission_width_at_300_K_eV": 0.28}}}, "DD-RSH-CAM": {"method": {"name": "DD-RSH-CAM supercell at one k-point, with the atoms relaxed from where r²SCAN+rVV10 left them after a search in PBEsol, and corrected for its size, with r²SCAN+rVV10's changes of energy in a larger supercell of 144 atoms at four k-points", "program": "Our DFT code, after the semilocal runs in VASP 6.6.1, with our own scripts for the search, the relaxations and the size correction", "known_error": "As it's run here, 20 levels of single acceptors were 0.53 eV from measured ones on average, or 122% of their mean depth, and mostly too deep. We count that as a miss. It gave no value for 4 more, which may be the harder ones. The tests of the method as it's run here weren't blind: the calculation, and our rules for which values count, were refined after results on those cases had been seen, though nothing was fitted to them."}, "values": {"host_band_gap_eV": 1.57, "stable_charges": [1, 0, -1], "transition_levels": [{"charges": "+1/0", "above_valence_band_eV": 0.38, "below_conduction_band_eV": 1.2}, {"charges": "0/-1", "above_valence_band_eV": 0.56, "below_conduction_band_eV": 1.01}], "capture_of_a_carrier": {"check_of_the_relaxation_energy": {"method": "r²SCAN+rVV10 in VASP, on its own structures, corrected for each cell's size", "in_the_first_supercell_at_one_k_point_eV": 0.24, "in_144_atoms_with_four_k_points_eV": 0.2}, "charge_before": 0, "captures": "electron", "zero_phonon_line_eV": 1.01, "relaxation_energy_eV": 0.25, "mean_phonon_energy_meV": 18, "huang_rhys_factor": 14.2, "classical_barrier_to_nonradiative_capture_eV": 0.56, "emission_peak_if_radiative_eV": 0.76, "emission_width_at_300_K_eV": 0.28}}}}, "agreement": "The functionals r²SCAN+rVV10, HSE06 and DD-RSH-CAM agree that this defect can turn negative (an acceptor level), but not on whether it can also turn positive (a donor level): in r²SCAN+rVV10 it is stable at a charge of 0 and −1; in HSE06 and DD-RSH-CAM at +1, 0 and −1. A level counts here however deep it is, and needn't dope the crystal. In r²SCAN+rVV10 a state at a disputed charge isn't counted, so that difference may not be real. Further charges may be stable in r²SCAN+rVV10. Of the levels that can be compared, (+1/0) differs most: HSE06 and DD-RSH-CAM put it 21% and 24% of the way up their gaps, and differ by 3% of the gap. These results aren't independent: the hybrids start from r²SCAN+rVV10's structures and spins, or from each other's, and try no other charge, and r²SCAN+rVV10 takes HSE06's band edges.", "formation_energy_from_the_elements_in_mid_gap": {"about": "The guest comes from its element at 0 K, and any atom that it replaces returns to its own, so no compound limits their chemical potentials. The Fermi level is in the middle of HSE06's gap, and each method has its own lowest charge there. The elements have r²SCAN's structures and magnetic orders in each method, but for weak moments and moves worth under 0.05 eV, and any change that r²SCAN found in a larger supercell is added in each. Unless it's noted otherwise, the r²SCAN and rev-vdW-DF2 values are VASP's, shifted by our DFT code's difference from it on single points in r²SCAN. The HSE06 value comes from the same code and supercells as its levels, with no dispersion forces. The rev-vdW-DF2 value comes from single points in VASP on r²SCAN's structures and spins, at each charge within 0.5 eV of the lowest in r²SCAN. HSE06's and rev-vdW-DF2's formation energies haven't been checked against measurements.", "r²SCAN+rVV10": {"program": "VASP, shifted towards our DFT code", "charge": -1, "energy_eV": 1.87}, "HSE06": {"program": "our DFT code", "charge": -1, "energy_eV": 1.91, "by_charge_with_fermi_level_at_valence_band_top_eV": {"+1": 1.84, "0": 2.17, "−1": 2.72}}, "rev-vdW-DF2": {"program": "VASP, shifted towards our DFT code", "charge": -1, "energy_eV": 1.81}, "agreement": {"on_the_sign": "they agree", "spread_eV": 0.1, "spread_as_percent_of_the_mean_size": 5}}, "explaining_quantities": {"about": "These are for the first supercell, and the charges that came out stable, except those whose energy is only an estimate. Each functional relaxes from the last one's structure, and stops once it's predicted to gain under 8 meV more (16 in r²SCAN, after its first step), so distances may be a few hundredths of an Å off its own minimum, or still the last one's. One k-point can split bonds that should be equal, by as much as 6% for a soft centre in a narrow gap, and so a splitting of that size doesn't show a real distortion. A guest's move off its site may be false too. Orbitals are Kohn–Sham ones at the supercell's one k-point, which misses the band edges, and count from that functional's own valence-band top with no correction for the cell's charge, so they aren't transition levels. The nearest atoms needn't all be bonded.", "host_band_edges_on_r²SCAN+rVV10's_structure_with_the_mean_potentials_aligned": {"r²SCAN+rVV10": {"valence_band_top_eV": 0.0, "conduction_band_bottom_eV": 1.24}, "HSE06": {"valence_band_top_eV": -0.19, "conduction_band_bottom_eV": 1.43}}, "host_static_permittivity_in_r²SCAN_principal_values": [16.8, 17.2, 20.9], "r²SCAN+rVV10": {"moments_and_shares": "within VASP's atomic spheres", "nearest_atoms_of_the_replaced_atom_Å": {"Ge": [2.54, 2.55, 2.57]}, "by_charge": {"+1": {"is_settled": false, "nearest_atoms_Å": {"Ge": [2.76, 2.77, 2.89, 3.17, 3.18], "S": [3.34]}, "guest_off_its_site_Å": 0.29, "largest_move_of_a_host_atom_Å": 0.61, "the_cell's_moment_μB": 0, "highest_filled_orbital": {"eV": -0.08, "percent_on_the_guest": 17}, "lowest_empty_orbital": {"eV": 0.47, "percent_on_the_guest": 35}}, "0": {"nearest_atoms_Å": {"Ge": [2.75, 2.77, 2.81, 3.16, 3.18]}, "guest_off_its_site_Å": 0.04, "largest_move_of_a_host_atom_Å": 0.26, "the_cell's_moment_μB": 1, "moment_on_the_guest_μB": 0.3, "highest_filled_orbital": {"eV": 0.13, "percent_on_the_guest": 30}, "lowest_empty_orbital": {"eV": 0.51, "percent_on_the_guest": 33}}, "-1": {"nearest_atoms_Å": {"Ge": [2.74, 2.76, 2.8, 3.11, 3.15, 3.17]}, "guest_off_its_site_Å": 0.24, "largest_move_of_a_host_atom_Å": 0.16, "the_cell's_moment_μB": 0, "highest_filled_orbital": {"eV": 0.2, "percent_on_the_guest": 28}, "lowest_empty_orbital": {"eV": 1.34, "percent_on_the_guest": 1}}}}, "HSE06": {"moments_and_shares": "Hirshfeld's and Voronoi's, in our DFT code", "nearest_atoms_of_the_replaced_atom_Å": {"Ge": [2.54, 2.55, 2.56]}, "by_charge": {"+1": {"nearest_atoms_Å": {"Ge": [2.77, 2.77, 2.88, 3.2, 3.2], "S": [3.32, 3.45]}, "guest_off_its_site_Å": 0.3, "largest_move_of_a_host_atom_Å": 0.61, "the_cell's_moment_μB": 0, "highest_filled_orbital": {"eV": -0.07, "percent_on_the_guest": 12}, "lowest_empty_orbital": {"eV": 0.83, "percent_on_the_guest": 29}}, "0": {"nearest_atoms_Å": {"Ge": [2.75, 2.76, 2.8, 3.19, 3.2]}, "guest_off_its_site_Å": 0.02, "largest_move_of_a_host_atom_Å": 0.25, "the_cell's_moment_μB": 1, "moment_on_the_guest_μB": 0.34, "highest_filled_orbital": {"eV": 0.18, "percent_on_the_guest": 24}, "lowest_empty_orbital": {"eV": 0.84, "percent_on_the_guest": 26}}, "-1": {"nearest_atoms_Å": {"Ge": [2.73, 2.75, 2.78, 3.13, 3.17, 3.19]}, "guest_off_its_site_Å": 0.21, "largest_move_of_a_host_atom_Å": 0.18, "the_cell's_moment_μB": 0, "highest_filled_orbital": {"eV": 0.25, "percent_on_the_guest": 22}, "lowest_empty_orbital": {"eV": 1.75, "percent_on_the_guest": 1}}}}, "DD-RSH-CAM": {"moments_and_shares": "Hirshfeld's and Voronoi's, in our DFT code", "nearest_atoms_of_the_replaced_atom_Å": {"Ge": [2.54, 2.55, 2.57]}, "by_charge": {"+1": {"nearest_atoms_Å": {"Ge": [2.78, 2.78, 2.89, 3.19, 3.19], "S": [3.34, 3.46]}, "guest_off_its_site_Å": 0.3, "largest_move_of_a_host_atom_Å": 0.61, "the_cell's_moment_μB": 0, "highest_filled_orbital": {"eV": -0.05, "percent_on_the_guest": 12}, "lowest_empty_orbital": {"eV": 0.87, "percent_on_the_guest": 28}}, "0": {"nearest_atoms_Å": {"Ge": [2.76, 2.77, 2.82, 3.18, 3.19]}, "guest_off_its_site_Å": 0.03, "largest_move_of_a_host_atom_Å": 0.26, "the_cell's_moment_μB": 1, "moment_on_the_guest_μB": 0.32, "highest_filled_orbital": {"eV": 0.19, "percent_on_the_guest": 23}, "lowest_empty_orbital": {"eV": 0.86, "percent_on_the_guest": 25}}, "-1": {"nearest_atoms_Å": {"Ge": [2.74, 2.76, 2.79, 3.13, 3.17, 3.18]}, "guest_off_its_site_Å": 0.21, "largest_move_of_a_host_atom_Å": 0.18, "the_cell's_moment_μB": 0, "highest_filled_orbital": {"eV": 0.24, "percent_on_the_guest": 21}, "lowest_empty_orbital": {"eV": 1.7, "percent_on_the_guest": 1}}}}}, "structure": {"host": {"relaxed_in": "r²SCAN+rVV10", "relaxed_by": "our DFT code", "cell": {"a": 5.773, "b": 5.773, "c": 11.269, "alpha": 101.96, "beta": 101.63, "gamma": 101.46}, "sites": [["Ge", "2i", 0.1141, 0.2519, 0.1172], ["Ge", "2i", 0.2436, 0.6238, 0.6297], ["Ge", "2i", 0.2426, 0.8629, 0.371], ["Ge", "2i", 0.3783, 0.2491, 0.8775], ["Se", "2i", 0.299, 0.2985, 0.3499], ["S", "2i", 0.1939, 0.2135, 0.657], ["S", "2i", 0.2077, 0.6946, 0.1495], ["S", "2i", 0.2966, 0.8087, 0.8512]], "starting_structure": "an ordered model of a disordered alloy, made by putting other elements into a structure from the Materials Project or the Crystallography Open Database and relaxing it with the learned potential PET-OMat"}, "defect_in_r²SCAN+rVV10": {"supercell_vectors_Å": [[2.353, -11.303, 0.0], [-11.546, -0.059, -0.001], [-3.515, 2.827, -10.665]], "the_16_nearest_atoms_from_the_guest_by_charge_Å": {"+1, not settled": [["Ge", 0.05, -2.7, 0.59], ["Ge", 2.65, 0.5, 0.65], ["Ge", -0.74, 0.51, -2.75], ["Ge", -3.14, 0.33, 0.29], ["Ge", -1.02, 2.99, 0.33], ["S", 2.86, -0.08, -1.74], ["S", 0.64, -2.91, -1.77], ["S", -0.62, 2.87, -2.03], ["S", -2.99, -0.09, -2.05], ["S", 2.36, 2.85, 0.21], ["S", -2.32, -2.93, 0.18], ["Ge", -1.44, 1.08, 3.33], ["Se", 1.11, 1.42, 3.45], ["S", -1.27, -1.34, 3.52], ["Ge", 2.18, -1.74, 3.23], ["Ge", 1.83, 3.2, -2.19]], "0": [["Ge", 0.08, -2.73, 0.27], ["Ge", 2.72, 0.43, 0.28], ["Ge", -0.57, 0.4, -2.73], ["Ge", -3.15, 0.28, 0.09], ["Ge", -0.96, 3.03, 0.11], ["Ge", -1.35, 1.01, 3.02], ["S", 2.94, -0.07, -2.1], ["S", -0.54, 2.8, -2.26], ["S", 0.62, -2.92, -2.1], ["Se", 1.18, 1.4, 3.2], ["S", -2.9, -0.11, -2.28], ["S", 2.43, 2.8, -0.08], ["S", -2.29, -2.96, -0.11], ["S", -1.19, -1.4, 3.27], ["Ge", 2.21, -1.74, 2.95], ["S", -3.32, 2.67, -0.1]], "-1": [["Ge", 0.15, -2.73, 0.02], ["Ge", 2.74, 0.35, 0.0], ["Ge", -0.43, 0.29, -2.75], ["Ge", -1.24, 0.93, 2.69], ["Ge", -3.14, 0.23, -0.09], ["Ge", -0.91, 3.03, -0.06], ["Se", 1.24, 1.38, 3.03], ["S", -1.14, -1.47, 3.11], ["S", -0.47, 2.73, -2.44], ["S", 2.49, 2.75, -0.31], ["S", -2.24, -2.99, -0.32], ["S", -2.83, -0.14, -2.46], ["S", 2.99, -0.09, -2.39], ["S", 0.65, -2.96, -2.36], ["Ge", 2.24, -1.76, 2.73], ["S", -3.27, 2.64, -0.31]]}}}, "notes": {"on all the methods": ["Charges from +3 to −1 were calculated, in a supercell of 64 atoms whose images lie 11.5 Å apart. There, at one mean-value k-point, away from Γ, VASP relaxed 72 defect structures with PBEsol, and then, with r²SCAN+rVV10, the best at each charge that the defect held. A relaxation stops, often at its first step in the second functional, once it is predicted to gain under 4 meV more in the first or 8 meV in the second (16 after its first step), and that gain is counted. One that runs out of steps may have up to 50 meV left. The size correction (after Kumagai and Oba) uses a static permittivity of 17 to 21 by axis. Of the structures in PBEsol, 24 began from random distortions, at charges of +2, +1, 0 and −1. Where PBEsol left other forms near the best there, the lowest few were relaxed in r²SCAN+rVV10 too. Last, eight in PBEsol began from the best structure of a nearby charge. That stage found no clearly lower state that is counted.", "Spin–orbit coupling is left out, and could move a level in the 6p shell of Bi by half an eV or more, though hardly one in its 6s shell.", "Only the nearest neighbours are listed, so longer bonds may be left out.", "Every value leaves out spin–orbit coupling, which in r²SCAN+rVV10 hardly changes the host's gap.", "The host was relaxed with its symmetry kept. On a coarser k-mesh that both codes took, VASP's gap with the supercell's PAW files differs from our DFT code's in HSE06 by +0.005 eV (+0.3%), and in DD-RSH-CAM by +0.045 eV (+2.9%). The conduction-band bottom is set by our DFT code's gap, so depths below it from VASP's cells would change by as much against VASP's own.", "DD-RSH-CAM's share of exact exchange comes from the electronic permittivity in r²SCAN, and wasn't made self-consistent. Fitted to the screening in the random-phase approximation on r²SCAN's bands, its inverse range is 1.26 Å⁻¹.", "The search can still miss a lower structure. In 91 settled defects of a random sample, twelve further random starting structures at each charge that they held lowered the least energy at some Fermi level by over 0.1 eV in 11, in r²SCAN's first supercell. The median of those falls was 0.4 eV (17% of the gap), and the largest 1.9 eV. Counting unstable charges too, 27 of 424 states fell by over 0.1 eV. This record's values include no such further random structures.", "To scale any error here, 0.1 eV is 6.2% of this crystal's gap in HSE06. The tests and other runs of ours that the methods' notes cite mostly used earlier builds of the programs."], "on r²SCAN+rVV10": ["Aligned by the mean electrostatic potential, HSE06's valence-band top lies 0.19 eV below r²SCAN+rVV10's, and its conduction-band bottom 0.19 eV above r²SCAN+rVV10's, whose gap is 1.24 eV with the supercell's settings. Unless it is said below, a deep level stays put while those edges move, so its depth changes by that edge's shift.", "With r²SCAN+rVV10, VASP also relaxed the states that are stable or nearly so in a larger supercell, of 144 atoms whose images lie 15.3 Å apart, and corrected them likewise. That changed their energies by +0.10 eV at +2, +0.08 eV at +1, +0.02 eV at 0 and −0.01 eV at −1. In that cell they and the perfect crystal were last relaxed with four k-points in place of one, which by itself changed their energies by up to 0.03 eV, except that a state with a trapped or a widely spread carrier kept one, and takes that change from a state without it. The results include those changes, while the structures and the relaxation that follows a capture are the first cell's. Any other charge takes the change of the nearest one that was repeated. Counting from the valence-band top, the first cell alone gave (+1/0) at 0.38 eV; (0/−1) at 0.59 eV. Not all of that is settled.", "It isn't clear whether one of its orbitals shifts with a band edge from r²SCAN to HSE06, which leaves its donor level (between 1.29 and 1.62 eV below the conduction-band bottom) unsettled.", "At a charge of −1, it has 6 Ge at 2.74 to 3.17 Å, where Se had 5 Ge at 2.54 to 3.30 Å. At a charge of 0, with one unpaired electron and 42% of the atoms' spin on one Bi, it has 5 Ge at 2.75 to 3.18 Å, where Se had 5 Ge at 2.54 to 3.30 Å. At a charge of +1, it has 5 Ge at 2.76 to 3.18 Å and 1 S at 3.34 Å, where Se had 5 Ge at 2.54 to 3.30 Å, and lies 0.3 Å off the site.", "These energies put the crystal 27 meV per atom above its competing phases of other formulas, which is within the functional's error, so it is taken as level with them, which narrows the chemical potentials' range or fixes them.", "At a charge of 0 the defect can capture an electron from the conduction-band bottom, which frees 1.06 eV. The atoms then move, by 4.3 amu^½ Å in mass-weighted distance, and give 0.24 eV to phonons, so the emission peaks at 0.82 eV. Of that relaxation, 0.07 eV is the correction for the cell's size, mostly for the ions' polarisation beyond it. The motion and its forces are only those within the cell. By the forces that set off that motion, the phonons' mean energy is 17 meV, and so the Huang–Rhys factor is 14. That makes the band 0.15 eV wide at half its height in the cold, and 0.27 eV at 300 K. The two states' parabolas cross 0.68 eV up, which is the classical barrier to capture without light. Any error in HSE06's gap passes into these energies. Stiff modes rule the phonons' mean energy, so the Huang–Rhys factor is a lower bound. In our tests of an earlier version of this method in GaN, emission peaks were 0.15 to 0.9 eV too low, or 4 to 26% of its gap.", "The energy at a charge of +1 turns on whether one of its orbitals shifts with a band edge from r²SCAN to HSE06, so neither that nor its levels are settled. Whether a charge more positive than 0 is stable isn't known, since that turns on an energy that this method can't give.", "These numbers aren't settled, and are only for information. With the Fermi level at the valence-band top, the formation energy came out at 2.39 eV at a charge of +3, 2.00 eV at +2 and 1.69 eV at +1. Counted from the valence-band top, the runs put the level (+1/0) at 0.32 eV.", "The chemical potentials rest on energies at 0 K in r²SCAN+rVV10, by our DFT code, of the elements, the host and any competing phases, each relaxed within its symmetry and searched for lower magnetic states in small cells. Those phases were picked from lists of known and predicted crystals by earlier calculations and learned potentials' estimates, so one may have been missed. Unmeasured cells that seem to be only the host with a little of the guest weren't counted."], "on HSE06": ["Our DFT code then relaxed the perfect cell and seven of the defect's structures in HSE06, on the same lattice but without dispersion forces. The perfect cell's atoms moved by up to 0.02 Å, which gained 0.02 eV, and the defect's structures were given the same moves beforehand. The valence-band top and the gap of 1.64 eV are HSE06's by our DFT code for the crystal's own cell, whose atoms were relaxed likewise, but on a k-mesh and with its symmetry kept. That widened the gap by 0.02 eV.", "At each structure's end our DFT code searched for a lower electronic state, with the net spin free. The atoms were held in that search, so it can miss a state that is lower only once they have moved. For the states that count it found none more than 0.03 eV lower.", "With r²SCAN+rVV10, VASP also relaxed the states that are stable or nearly so in a larger supercell, of 144 atoms whose images lie 15.3 Å apart, and corrected them likewise. That changed their energies by +0.10 eV at +2, +0.08 eV at +1, +0.02 eV at 0 and −0.01 eV at −1. In that cell they and the perfect crystal were last relaxed with four k-points in place of one, which by itself changed their energies by up to 0.03 eV, except that a state with a trapped or a widely spread carrier kept one, and takes that change from a state without it. HSE06 wasn't run in that cell, and its energies at those charges are given the same changes. Any other charge takes the change of the nearest one that was repeated.", "As the Fermi level rises through the gap, the defect's charge goes from +1 to 0, then −1. (+1/0) lies 0.34 eV above the valence-band top and 1.30 eV below the conduction-band bottom. (0/−1) lies 0.55 eV above the valence-band top and 1.09 eV below the conduction-band bottom.", "Counting from the valence-band top, the study from r²SCAN+rVV10's energies, in HSE06's gap of 1.62 eV on r²SCAN's structure, has (+1/0) at 0.32 eV; (0/−1) at 0.56 eV. Not all of that study's levels are settled.", "At a charge of −1, it has 6 Ge at 2.73 to 3.19 Å, where Se had 5 Ge at 2.54 to 3.31 Å. At a charge of 0, with one unpaired electron and 33% of the atoms' spin on one Bi, it has 5 Ge at 2.75 to 3.20 Å, where Se had 5 Ge at 2.54 to 3.31 Å. At a charge of +1, it has 5 Ge at 2.77 to 3.20 Å and 1 S at 3.32 Å, where Se had 5 Ge at 2.54 to 3.31 Å, and lies 0.3 Å off the site.", "The defect's own relaxation in HSE06 gained 0.03 eV at +3, 0.02 eV at +2, 0.02 eV at +1, 0.01 eV at 0 and 0.01 eV at −1.", "At a charge of 0 the defect can capture an electron from the conduction-band bottom, which frees 1.09 eV. The atoms then move, by 4.2 amu^½ Å in mass-weighted distance, and give 0.27 eV to phonons, so the emission peaks at 0.82 eV. Of that relaxation, 0.07 eV is the correction for the cell's size, mostly for the ions' polarisation beyond it. The motion and its forces are only those within the cell. By the forces that set off that motion, the phonons' mean energy is 18 meV, and so the Huang–Rhys factor is 15. That makes the band 0.17 eV wide at half its height in the cold, and 0.28 eV at 300 K. The two states' parabolas cross 0.62 eV up, which is the classical barrier to capture without light. Any error in HSE06's gap passes into these energies. Stiff modes rule the phonons' mean energy, so the Huang–Rhys factor is a lower bound. This hybrid's light, as it's calculated here, wasn't checked against measurement.", "The charge 0 is stable by only 0.11 eV, which is within this method's error, so it may not be stable at all."], "on DD-RSH-CAM": ["Our DFT code then relaxed the perfect cell and seven of the defect's structures in DD-RSH-CAM, on the same lattice but without dispersion forces. The perfect cell's atoms moved by up to 0.01 Å, which gained 0.01 eV, and the defect's structures were given the same moves beforehand. The valence-band top and the gap of 1.57 eV are DD-RSH-CAM's by our DFT code for the crystal's own cell, whose atoms were relaxed likewise, but on a k-mesh and with its symmetry kept. That widened the gap by 0.01 eV. DD-RSH-CAM's share of exact exchange falls from 100% at short range to 9% at long range, which is the inverse of the crystal's electronic permittivity, and is half way between at 0.4 Å.", "At each structure's end our DFT code searched for a lower electronic state, with the net spin free. The atoms were held in that search, so it can miss a state that is lower only once they have moved. For the states that count it found none more than 0.03 eV lower.", "With r²SCAN+rVV10, VASP also relaxed the states that are stable or nearly so in a larger supercell, of 144 atoms whose images lie 15.3 Å apart, and corrected them likewise. That changed their energies by +0.10 eV at +2, +0.08 eV at +1, +0.02 eV at 0 and −0.01 eV at −1. In that cell they and the perfect crystal were last relaxed with four k-points in place of one, which by itself changed their energies by up to 0.03 eV, except that a state with a trapped or a widely spread carrier kept one, and takes that change from a state without it. DD-RSH-CAM wasn't run in that cell, and its energies at those charges are given the same changes. Any other charge takes the change of the nearest one that was repeated.", "As the Fermi level rises through the gap, the defect's charge goes from +1 to 0, then −1. (+1/0) lies 0.38 eV above the valence-band top and 1.20 eV below the conduction-band bottom. (0/−1) lies 0.56 eV above the valence-band top and 1.01 eV below the conduction-band bottom.", "Counting from the valence-band top, the study from r²SCAN+rVV10's energies, in HSE06's gap of 1.6 eV, has (+1/0) at 0.32 eV; (0/−1) at 0.56 eV. That puts (+1/0) 1.29 eV and (0/−1) 1.06 eV below HSE06's conduction-band bottom. Not all of that study's levels are settled.", "At a charge of −1, it has 6 Ge at 2.74 to 3.18 Å, where Se had 5 Ge at 2.54 to 3.30 Å. At a charge of 0, with one unpaired electron and 32% of the atoms' spin on one Bi, it has 5 Ge at 2.76 to 3.19 Å, where Se had 5 Ge at 2.54 to 3.30 Å. At a charge of +1, it has 5 Ge at 2.78 to 3.19 Å and 1 S at 3.34 Å, where Se had 5 Ge at 2.54 to 3.30 Å, and lies 0.3 Å off the site.", "The defect's own relaxation in DD-RSH-CAM gained 0.03 eV at +3, 0.02 eV at +2, 0.01 eV at +1, 0.01 eV at 0 and 0.01 eV at −1.", "At a charge of 0 the defect can capture an electron from the conduction-band bottom, which frees 1.01 eV. The atoms then move, by 4.1 amu^½ Å in mass-weighted distance, and give 0.25 eV to phonons, so the emission peaks at 0.76 eV. Of that relaxation, 0.07 eV is the correction for the cell's size, mostly for the ions' polarisation beyond it. The motion and its forces are only those within the cell. By the forces that set off that motion, the phonons' mean energy is 18 meV, and so the Huang–Rhys factor is 14. That makes the band 0.16 eV wide at half its height in the cold, and 0.28 eV at 300 K. The two states' parabolas cross 0.56 eV up, which is the classical barrier to capture without light. Any error in DD-RSH-CAM's gap passes into these energies. Stiff modes rule the phonons' mean energy, so the Huang–Rhys factor is a lower bound. This hybrid's light, as it's calculated here, wasn't checked against measurement.", "The charge 0 is stable by only 0.09 eV, which is within this method's error, so it may not be stable at all."]}, "run_times": ["HSE06 single point, with a search for lower states, in our DFT code, 2 runs (64 atoms): 80 to 176 s each on 8 vCPUs (AMD EPYC).", "HSE06 relaxation, with a search for lower states, in our DFT code, 8 runs (64 atoms): 109 to 1,638 s each on 8 vCPUs (AMD EPYC, Intel Xeon).", "HSE06 band edges of the host in our DFT code, 2 runs (16 atoms): 18 to 26 s each on 16 vCPUs (AMD EPYC).", "HSE06 relaxation of the host's own cell in our DFT code (16 atoms): 64 s on 8 vCPUs (Intel Xeon).", "DD-RSH-CAM single point, with a search for lower states, in our DFT code, 2 runs (64 atoms): 107 to 337 s each on 8 vCPUs (AMD EPYC).", "DD-RSH-CAM relaxation, with a search for lower states, in our DFT code, 8 runs (64 atoms): 144 to 1,845 s each on 8 vCPUs (AMD EPYC, Intel Xeon).", "DD-RSH-CAM band edges of the host in our DFT code, 2 runs (16 atoms): 22 to 32 s each on 16 vCPUs (AMD EPYC).", "DD-RSH-CAM relaxation of the host's own cell in our DFT code (16 atoms): 215 s on 8 vCPUs (Intel Xeon).", "HSE06 single point of a reference in our DFT code, 2 runs (2 to 3 atoms): 16 to 17 s each on 8 vCPUs (AMD EPYC).", "r²SCAN+rVV10 single point, with a search for lower states, in our DFT code, 4 runs (64 atoms): 96 to 223 s each on 8 vCPUs (AMD EPYC, Intel Xeon).", "r²SCAN+rVV10 single point of a reference in our DFT code, 2 runs (2 to 3 atoms): 3 to 14 s each on 8 vCPUs (AMD EPYC, Intel Xeon).", "G₀W₀ of the host in our DFT code (16 atoms): 107 s on 16 vCPUs (Intel Xeon).", "G₀W₀ of a doped supercell in our DFT code (64 atoms): 103 s on 16 vCPUs (Intel Xeon)."]}